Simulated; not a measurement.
{"formula": "Mg2IrH5", "space_group": "I4mm", "property": "relaxed structure and formation energy", "method": {"name": "r²SCAN", "program": "dft", "known_error": "On compounds other than oxides and halides in our tests, it missed measured formation enthalpies by 0.06 eV per atom and volumes by 1.6% on average. Its competing phases and elements may have used any of our builds. Put on one zero, their energies agreed within 0.13 meV per atom in nine of ten, but about one magnetic run in fifty ended in another state."}, "notes": ["A learned potential took the relaxation's first steps, and DFT finished it. No distortion of lower symmetry was looked for, except any that an order of spins or orbitals brings, so the crystal may be unstable against one.", "The values with spin–orbit coupling rest on a further run, with no atom moved. All the others leave it out.", "The hull is built from a list of measured and predicted phases of these elements, in the same method. Most of those were relaxed by a learned potential and then loosely by DFT, which in a few left the potential's cell as it was.", "In our tests the cohesive energies of 22 transition metals missed by 0.4 eV per atom on average, and a compound carries its elements' errors in proportion.", "The formation energy leaves out zero-point energy, which matters with so much hydrogen.", "A label such as H1 counts that element's sites, in the structure's order.", "The formation energy is relative to hcp Mg, fcc Ir and H₂ molecules."], "values": {"formation_energy_eV_per_atom": -0.427, "energy_above_hull_meV_per_atom": 0, "cohesive_energy_eV_per_atom": 3.2, "band_gap_eV": 0.77, "gap_is_direct": false, "least_direct_gap_eV": 2.52, "density_g_per_cm3": 5.63, "volume_Å3_per_atom": 9.07, "magnetic_order": "none", "formation_energy_with_spin_orbit_eV_per_atom": -0.424, "band_gap_with_spin_orbit_eV": 0.82, "least_direct_gap_with_spin_orbit_eV": 2.44, "dimensions_of_bonding": 3, "is_polar": true, "nearest_neighbours_Å": {"Ir–H": 1.65, "Mg–H": 2.28}, "neighbours": {"Mg": "10 H (2 at 2.28, 4 at 2.32 and 4 at 2.43 Å)", "Ir": "5 H (4 at 1.65 and 1 at 1.67 Å) [IrH₅ square pyramid]", "H1": "1 Ir at 1.67 Å and 4 Mg at 2.28 Å", "H2": "1 Ir at 1.65 Å and 4 Mg (2 at 2.32 and 2 at 2.43 Å)"}, "shortest_distances_of_other_pairs_Å": {"Mg–Ir": 2.86, "Mg–Mg": 3.23}, "lowest_mixture_of_other_formulas": [{"formula": "Mg3Ir2H6", "space_group": "P-3m1", "share_of_atoms": 0.458, "formation_energy_eV_per_atom": -0.484, "structure_is_from": "our own calculations"}, {"formula": "Mg3Ir2H12", "space_group": "Cm", "share_of_atoms": 0.354, "formation_energy_eV_per_atom": -0.403, "structure_is_by_analogy": true}, {"formula": "MgH2", "space_group": "P4_2/mnm", "share_of_atoms": 0.188, "formation_energy_eV_per_atom": -0.265, "structure_is_from": "the Materials Project"}], "energy_above_that_mixture_meV_per_atom": -12}, "structure": {"cell": {"a": 4.562, "c": 6.97}, "sites": [["Mg", "4b", 0, 0.5, 0], ["Ir", "2a", 0, 0, 0.2481], ["H", "2a", 0, 0, 0.0083], ["H", "8c", 0.2448, 0.2448, 0.7615]], "relaxed_in": "r²SCAN", "before_relaxation": {"source": "a calculated one from the Alexandria database", "space_group": "I4mm", "cell": {"a": 4.562, "c": 6.989}, "sites": [["Mg", "4b", 0, 0.5, 0], ["Ir", "2a", 0, 0, 0.2477], ["H", "2a", 0, 0, 0.0058], ["H", "8c", 0.2419, 0.2419, 0.7618]]}}, "notes_on_the_results": {"notes": ["Through its 10 H, Mg shares faces with 6 Mg and 2 Ir, edges with 2 Ir, and corners with 10 Mg. Through its 5 H, Ir shares faces with 4 Mg, and edges with 4 Mg.", "Another structure of this formula, one built by analogy with a form of Mg₂CoH₅, in space group P4/nmm, lies 4 meV per atom below the crystal, which counts as a tie, and has nearly the same volume.", "No moments survive from a start with parallel spins.", "The band gap is indirect, from Γ to the zone-boundary point k = (0.5, 0.5, 0). The least direct gap lies at a point near k = (0.37, 0.37, 0). Here k is in the reciprocal axes of the conventional cell.", "At its size, the gap in r²SCAN is typically 20 to 40% too narrow, by our tests, and can be under half the real one."]}, "run_times": {"relaxation_and_ground_state": ["The learned potential PET-MAD, first guess at the structure, which DFT may not use (8 atoms): 17 s on 4 vCPUs (AMD EPYC).", "r²SCAN single point, 3 runs (8 atoms): from 5 s (5×5×5 k-mesh, spin-polarised) to 7 s (200 k-points) on 4 vCPUs, summing to 18 s.", "r²SCAN relaxation (8 atoms, 245 k-points, 7 steps): 8 s on 4 vCPUs (AMD EPYC).", "r²SCAN single point with band energies, 3 runs (8 atoms, 7×7×7 k-mesh): from 6 s (bands at 14 k-points) to 9 s (bands at 163 k-points) on 4 vCPUs, summing to 21 s.", "r²SCAN+SOC single point with band energies (8 atoms, 200 k-points, bands at 10 k-points): 16 s on 4 vCPUs (Intel Xeon).", "Together these used 5.3 vCPU-minutes."]}}